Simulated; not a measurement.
{"formula": "Ag4Au8Si", "space_group": "Pmm2", "property": "band gap", "method": {"name": "HSE06, without phonons or spin–orbit coupling", "program": "dft", "known_error": "In our tests HSE06 closed several narrow gaps, of up to 0.3 eV, and an optical one of 0.75 eV. A zero can also be false where the real crystal has a lower symmetry."}, "values": {"band_gap_eV": 0.0, "band_gap_with_spin_orbit_eV": null}, "structure": {"cell": {"a": 4.086, "b": 4.099, "c": 14.14}, "sites": [["Ag", "1a", 0, 0, 0], ["Ag", "1b", 0, 0.5, 0.4411], ["Ag", "1c", 0.5, 0, 0.1473], ["Ag", "1d", 0.5, 0.5, 0.593], ["Au", "1a", 0, 0, 0.2946], ["Au", "1a", 0, 0, 0.5841], ["Au", "1b", 0, 0.5, 0.1461], ["Au", "1b", 0, 0.5, 0.8465], ["Au", "1c", 0.5, 0, 0.4422], ["Au", "1c", 0.5, 0, 0.8461], ["Au", "1d", 0.5, 0.5, 0.002], ["Au", "1d", 0.5, 0.5, 0.293], ["Si", "1a", 0, 0, 0.7484]], "relaxed_in": "r²SCAN", "starting_structure": "a calculated one from the Alexandria database"}, "ground_state": {"method": "r²SCAN", "program": "dft", "energy_above_hull_meV_per_atom": 51, "band_gap_eV": 0.0, "band_gap_with_spin_orbit_eV": 0.0, "magnetic_order": "none"}, "notes_on_the_results": {"notes": ["HSE06 with spin–orbit coupling wasn't run, since so plain a metal would have no gap with it either."]}, "run_times": {"this_property": ["HSE06 single point with band energies (13 atoms, 96 k-points, bands at 11 k-points): 2.8 min on 16 vCPUs (Intel Xeon)."]}}